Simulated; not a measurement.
{"molecule": "Rh(MeCp)(C2H4)", "what": "The cross section and rate for the ionisation of (ethylene)(methylcyclopentadienyl)rhodium by electrons, with its polarisability, in the gas", "formula": "C8H11Rh", "ligands": {"MeCp": "methylcyclopentadienyl", "C2H4": "ethylene"}, "about": "Each species is calculated as one molecule in vacuum, in its lowest form found. Molecules are chosen to fill series, and some have never been made.", "series": ["The ions of Rh(C2H4)X, in the gas", "The ions of Rh(MeCp)L (L neutral), in the gas", "The ions of Rh(MeCp)(C2H4)ₙ, in the gas"], "method": {"structure": "The lowest form found of the neutral, a singlet, from starts that the learned potential OrbMol-v2 proposed. It was relaxed in ωB97X-D3(BJ), in PySCF.", "cross_section": "The binary-encounter-Bethe (BEB) model of Kim and Rudd (Phys. Rev. A 50, 3954), a formula with no fitted constant, on the binding and kinetic energies of Hartree–Fock orbitals from PySCF 2.15.1. Those are in def2-TZVP. The level with the largest share (82%) of the orbital that ωB97X-D3(BJ)'s ion lacks is moved to ωB97M-V's vertical ionisation energy, as is any that lies above that, and the others keep Hartree–Fock's energies, which are often too deep. The rates depend strongly on those levels, so they're rougher than the peak. It's the total over all the ions that a collision gives, but leaves out excitation followed by autoionisation. Orbitals of like energies are listed together. Atoms beyond Ne have that basis uncontracted, and SBKJC core potentials, after Huo and Kim (Chem. Phys. Lett. 319, 576). Ionisation from those cores is left out.", "on_G₀W₀'s_levels": "The same sum, on ωB97X-D3(BJ)'s orbitals in that basis, with their binding energies from PySCF's G₀W₀ (density-fitted, by analytic continuation), and with no level moved. Each estimates a band of the photoelectron spectrum, without spin–orbit coupling, though beyond about 20 eV a real band often breaks up into satellites. Levels that DFT puts deeper than 40 eV only keep DFT's energies, and are marked so. A level's make-up is Löwdin's, in the free atoms' orbitals.", "dipole_and_polarisability": "ωB97M-V without its VV10 term, in PySCF, with all electrons in x2c-TZVPPall and diffuse functions. The polarisability is the electronic part alone, from the dipole in small static fields."}, "checks_against_measurements": ["On 1 measured peak cross section of a transition metal's compound, BEB on Hartree–Fock's levels is off by 0.30 Å² (2.0%), but that is too few to judge. BEB on G₀W₀'s levels is off by 9.7%.", "The rates, and the cross sections away from the peak, aren't checked.", "On 23 measured first photoelectron bands of transition metals' compounds (mostly closed shells), G₀W₀ is off by a mean of 0.25 eV (2.6%) and at most 0.7 eV, which passes the limit of 5% that was set beforehand. Their deeper levels aren't checked.", "On 16 measured polarisabilities (of hydrides, halides, three metallocenes and OsO4), ωB97M-V is off by a mean of 0.31 Å³ (3.6%), which passes the limit of 6% that was set beforehand, as do its trends. It had no case like this one, so this counts as unchecked."], "vertical_ionisation_energy_eV": {"ωB97M-V": 6.83, "PBE0-D3(BJ)": 6.73, "r²SCAN-D4": 6.67, "B2GP-PLYP-D3(BJ)": 6.87}, "Hartree–Fock_orbitals_[binding_eV,kinetic_eV,electrons]": [[7.2, 40.3, 2, "moved to the ionisation energy"], [9.2, 36.7, 2], [10.1, 67.3, 2], [10.4, 68.5, 2], [10.8, 42.8, 2], [11.2, 49.4, 2], [11.2, 63.8, 2], [13.4, 29.2, 2], [13.7, 36.0, 2], [14.0, 29.8, 2], [14.2, 38.6, 2], [14.7, 35.2, 2], [15.6, 33.3, 4], [15.8, 27.9, 4], [16.8, 25.7, 2], [18.7, 31.9, 2], [20.1, 34.3, 4], [21.3, 33.7, 2], [24.4, 38.9, 2], [26.5, 41.8, 2], [27.5, 38.2, 4], [32.0, 38.4, 2], [63.7, 64.8, 6], [101.1, 43.2, 2], [305.7, 435.9, 16]], "BEB_cross_section_Å²": {"8 eV": 0.327, "10 eV": 0.996, "12 eV": 2.24, "15 eV": 4.64, "20 eV": 9.59, "30 eV": 17.0, "50 eV": 23.2, "70 eV": 24.5, "100 eV": 23.9, "200 eV": 19.1, "500 eV": 11.3, "1000 eV": 6.89}, "its_peak": {"eV": 75, "Å²": 24.5}, "BEB_rate_coefficient_for_Maxwellian_electrons_m³_per_s": {"kT = 2 eV": {"value": 1.4e-15, "with_the_methods'_highest_and_lowest_ionisation_energies": [1.3e-15, 1.5e-15]}, "kT = 3 eV": {"value": 7.6e-15, "with_the_methods'_highest_and_lowest_ionisation_energies": [7.5e-15, 7.9e-15]}, "kT = 5 eV": {"value": 3.9e-14, "with_the_methods'_highest_and_lowest_ionisation_energies": [3.9e-14, 4e-14]}, "kT = 10 eV": {"value": 1.8e-13, "with_the_methods'_highest_and_lowest_ionisation_energies": [1.8e-13, 1.8e-13]}}, "on_G₀W₀'s_levels": {"G₀W₀_levels_[binding_eV,kinetic_eV,electrons,make-up]": [[6.8, 48.2, 2, "62% C 2p, 34% Rh 4d"], [7.7, 65.6, 2, "80% Rh 4d"], [8.3, 64.5, 2, "77% Rh 4d"], [8.5, 66.9, 2, "81% Rh 4d"], [9.2, 39.8, 2, "76% C 2p"], [10.1, 47.3, 2, "53% C 2p, 40% Rh 4d"], [10.3, 42.0, 2, "69% C 2p, 23% Rh 4d"], [12.3, 29.3, 2, "51% C 2p, 45% H 1s"], [12.6, 36.2, 2, "70% C 2p, 26% H 1s"], [13.0, 31.3, 2, "79% C 2p"], [13.0, 38.0, 2, "85% C 2p"], [13.5, 35.4, 2, "73% C 2p, 22% H 1s"], [14.1, 34.4, 4, "64% C 2p, 24% H 1s"], [14.7, 28.2, 4, "67% C 2p, 25% H 1s"], [15.3, 25.0, 2, "65% C 2p, 27% H 1s"], [16.9, 33.2, 2, "59% C 2p, 21% H 1s"], [18.0, 34.5, 4, "51% C 2p, 22% H 1s"], [18.7, 34.6, 2, "36% C 2s, 35% H 1s"], [21.4, 40.0, 2, "45% C 2s, 29% C 2p"], [22.7, 42.6, 2, "55% C 2s, 30% C 2p"], [23.3, 39.4, 2, "62% C 2s, 21% H 1s"], [24.0, 38.7, 2, "57% C 2s, 23% C 2p"], [27.0, 39.0, 2, "63% C 2s, 24% C 2p"], [55.6, 65.3, 4, "99% Rh 4p", "DFT's"], [56.5, 64.8, 2, "98% Rh 4p", "DFT's"], [89.2, 43.8, 2, "96% Rh 4s", "DFT's"], [279.8, 435.5, 16, "99% C 1s", "DFT's"]], "BEB_cross_section_Å²": {"8 eV": 0.338, "10 eV": 1.64, "12 eV": 3.49, "15 eV": 6.82, "20 eV": 12.9, "30 eV": 21.4, "50 eV": 28.0, "70 eV": 29.1, "100 eV": 28.1, "200 eV": 22.2, "500 eV": 13.0, "1000 eV": 7.88}, "its_peak": {"eV": 70, "Å²": 29.1}, "BEB_rate_coefficient_for_Maxwellian_electrons_m³_per_s": {"kT = 2 eV": 2e-15, "kT = 3 eV": 1.1e-14, "kT = 5 eV": 5.4e-14, "kT = 10 eV": 2.3e-13}, "agreement": "Its first level, at 6.79 eV, is 1% below ωB97M-V's vertical ionisation energy without its spin–orbit shift. Its peak is 19% above that on Hartree–Fock's levels, and its rate at kT = 3 eV is 44% above theirs."}, "in_ωB97M-V": {"dipole_moment_D": 1.0, "mean_polarisability_Å³": 18.6}, "atoms_in_ωB97X-D3(BJ)_Å": "Rh 0.000 0.000 0.000; C -0.305 2.003 -0.917; C -1.475 1.431 -0.264; C -2.797 1.163 -0.921; C -1.228 1.437 1.172; C 0.108 1.815 1.359; C 0.678 2.166 0.068; H -0.207 2.206 -1.983; H -2.659 0.820 -1.957; H -3.407 2.081 -0.943; H -3.360 0.393 -0.373; H -1.941 1.142 1.941; H 0.638 1.857 2.310; H 1.700 2.509 -0.093; C -0.910 -1.849 -0.099; C -0.348 -1.504 -1.369; H -0.390 -2.587 0.528; H -1.995 -1.829 0.057; H -0.992 -1.213 -2.206; H 0.588 -1.988 -1.682", "run_times": ["ωB97X-D3(BJ) relaxations of a neutral species, with its vibrations, and its single points in four functionals and with spin–orbit coupling, and its ions at that structure, its Hartree–Fock orbitals and its dipole in small fields, in PySCF (20 atoms): 2,076 s on 8 vCPUs (AMD EPYC).", "ωB97X-D3(BJ) single points of a neutral and its cation, with the neutral's Hartree–Fock orbitals and G0W0 levels, in PySCF (20 atoms): 172 s on 8 vCPUs (AMD EPYC)."]}